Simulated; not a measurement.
{"formula": "InAlW2O8", "space_group": "P-3m1", "property": "band gap under pressure", "method": {"name": "r²SCAN+U (U = 3 eV on W), from cells of slightly less and more volume with the shape and atoms relaxed, at 0 K", "program": "dft", "known_error": "In our tests of r²SCAN on nine mostly stiff crystals without moments, the gap's dE/d ln V was on average 1.0 eV from the measured one and its dE/dP 7 meV per GPa, though a soft crystal's error per GPa can be many times that."}, "notes": ["The slopes leave out spin–orbit coupling, which can change them.", "The remaining notes are on the crystal's structure and ground state.", "In our tests on oxides, the gap in r²SCAN with a U missed measured ones by 0.5 eV on average, and was about as often too wide as too narrow."], "structure": {"cell": {"a": 5.589, "c": 7.242}, "sites": [["In", "1a", 0, 0, 0], ["Al", "1b", 0, 0, 0.5], ["W", "2d", "1/3", "2/3", 0.2703], ["O", "2d", "1/3", "2/3", 0.0298], ["O", "6i", 0.1578, 0.8422, 0.3471]], "relaxed_in": "r²SCAN+U (U = 3 eV on W)", "starting_structure": "a calculated one from the Open Quantum Materials Database"}, "values": {"gap_slope_with_pressure_meV_per_GPa": -271, "gap_slope_with_log_volume_eV": 9.08, "least_direct_gap_slope_with_log_volume_eV": 8.77, "hydrostatic_bulk_modulus_GPa": 33.5}, "ground_state": {"method": "r²SCAN+U", "program": "dft", "energy_above_hull_meV_per_atom": 119, "band_gap_eV": 4.22, "band_gap_with_spin_orbit_eV": 4.15, "magnetic_order": "none"}, "notes_on_the_results": {"notes": ["With 2% less and more volume (steps of 0.02 in ln V), and the shape and atoms relaxed, the pressure changes by +0.73 and −0.61 GPa, which is a bulk modulus of 33.5 GPa. Each 1% of volume changes a by 0.08% and c by 0.83%.", "The r²SCAN+U gap changes by −185 meV when squeezed and by +179 meV when stretched, so dE/d ln V is 9.08 eV and dE/dP is −271.1 meV per GPa.", "The least direct gap changes by −179 meV when squeezed and by +172 meV when stretched, so its dE/d ln V is 8.77 eV and its dE/dP is −261.8 meV per GPa."]}, "run_times": {"this_property": ["r²SCAN+U relaxation in a fixed cell, 5 runs (12 atoms, 240 k-points): from 6 s (2 steps) to 16 s (5 steps) on 16 vCPUs, summing to 55 s.", "r²SCAN+U single point with band energies, 3 runs (12 atoms, 240 k-points, bands at 32 k-points): 18 to 23 s each on 4 vCPUs, summing to 59 s.", "Together these used 19 vCPU-minutes."]}}